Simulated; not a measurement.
{"material": "amorphous Sn₀.₉Mg₀.₁O₁.₉ on GaN", "family": "amorphous insulators on GaN and silicon carbide", "design": {"channel": "GaN", "host": "Sn", "guest": "Mg", "share": 0.1, "nitrogen": 0}, "what": "one periodic stack of amorphous Sn₀.₉Mg₀.₁O₁.₉ and GaN(0001), with two interfaces", "formula": "Ga120Mg4Sn36H18N120O85", "method": "Quenched from the melt with the learned potential PET-MAD, and partly relaxed in r²SCAN with the channel's inner planes held. The barriers use this stack's line-up, HSE06 edges for the channel, and dielectric-dependent PBE0 edges for the vibrating glass. The channel is two mirrored halves, whose backs are capped with hydrogen and face each other across a gap.", "check_against_measurements": {"summary": "Barriers for holes were compared with 18 photoemission values from three groups, mostly of simple oxides on GaN. A change of insulator within one group's values was 0.63 eV off, against 1.03 eV for predicting no change, but among the metal oxides alone it was hardly better than predicting no change. Barriers for electrons failed the same check (1.6 eV off, no better than no change), and oxynitrides, the interface's own dipole and the other properties are unchecked.", "properties": {"barrier for holes": {"bar": "missed, with an error in a change of 0.63 eV, where 0.5 was allowed and predicting no change gives 1.03", "least_change_taken_as_resolved": "0.65 eV"}}, "failed": {"barrier for electrons": "an error in a change of 1.63 eV, against a bar of 0.50 and 1.60 for predicting no change"}}, "known_limit": "Against 12 measured cases on GaN and SiC, ten of this method's conduction edges were within about 0.8 eV, as often high as low. MgO's was about 3 eV too low, and that of an oxide of Al and Ti 1.5 eV too high. So a change in the barrier for electrons between insulators was no better than predicting none.", "caveats": ["By our own rule, a cell is partly crystallised if its cations' strongest Bragg peak is over half a perfect crystal's. Glassy ones have 0.15 to 0.4 of it, and some lie between.", "The hybrid's gaps of these glasses can miss those of real films by about 2 eV either way. Silica's is 9.9 eV against a measured 8.9 (Afanas'ev and Stesmans, 2000), and MgO's barriers on GaN are 2.3 eV for holes and 0.1 for electrons, against a measured 1.2 and 2.8 (Supardan and colleagues, 2019)."], "quench_ps": 13.8, "partly_crystallised": false, "strongest_bragg_peak_of_the_cations": 0.413, "barriers_ev": {"electrons": -1.682, "holes": 1.697}, "r2scan_gap_at_one_k_point_ev": 0.981, "largest_force_left_ev_angstrom": 0.079, "structure_from_learned_potential": {"lattice_angstrom": [[9.567, 5.524, 0.0], [-9.567, 5.524, 0.0], [0.0, 0.0, 46.39]], "sites_fractional": [["Ga", 0.999, 0.4963, 0.6046], ["Ga", 0.1643, 0.8289, 0.6047], ["Ga", 0.999, 0.9964, 0.6061], ["Ga", 0.1639, 0.3295, 0.6056], ["Ga", 0.3306, 0.6641, 0.6057], ["Ga", 0.3318, 0.1638, 0.6043], ["Ga", 0.4979, 0.4969, 0.6047], ["Ga", 0.6694, 0.8313, 0.6042], ["Ga", 0.501, 0.9978, 0.604], ["Ga", 0.6655, 0.3277, 0.6049], ["Ga", 0.8308, 0.6602, 0.6047], ["Ga", 0.836, 0.1627, 0.6068], ["N", 0.1667, 0.6654, 0.5905], ["N", 0.3327, 0.9968, 0.5913], ["N", 0.1655, 0.1632, 0.5909], ["N", 0.3311, 0.497, 0.5916], ["N", 0.4998, 0.831, 0.5908], ["N", 0.4989, 0.3298, 0.5907], ["N", 0.6652, 0.6614, 0.5908], ["N", 0.8355, 0.9973, 0.5907], ["N", 0.6689, 0.1635, 0.5914], ["N", 0.83, 0.4938, 0.5904], ["N", 0.9966, 0.8292, 0.5912], ["N", 0.9996, 0.3296, 0.591], ["Ga", 0.1669, 0.6665, 0.549], ["Ga", 0.3331, 0.9995, 0.5491], ["Ga", 0.1661, 0.1662, 0.5492], ["Ga", 0.3327, 0.4995, 0.5495], ["Ga", 0.4998, 0.8328, 0.5491], ["Ga", 0.5, 0.3329, 0.549], ["Ga", 0.6666, 0.6659, 0.549], ["Ga", 0.8341, 0.0002, 0.5493], ["Ga", 0.6678, 0.1666, 0.5494], ["Ga", 0.833, 0.4991, 0.549], ["Ga", 0.9993, 0.8332, 0.5493], ["Ga", 0.9999, 0.3326, 0.5494], ["N", 0.0, 0.5, 0.535], ["N", 0.1667, 0.8333, 0.535], ["N", 0.0, 0.0, 0.535], ["N", 0.1667, 0.3333, 0.535], ["N", 0.3333, 0.6667, 0.535], ["N", 0.3333, 0.1667, 0.535], ["N", 0.5, 0.5, 0.535], ["N", 0.6667, 0.8333, 0.535], ["N", 0.5, 0.0, 0.535], ["N", 0.6667, 0.3333, 0.535], ["N", 0.8333, 0.6667, 0.535], ["N", 0.8333, 0.1667, 0.535], ["Ga", 0.0, 0.5, 0.4929], ["Ga", 0.1667, 0.8333, 0.4929], ["Ga", 0.0, 0.0, 0.4929], ["Ga", 0.1667, 0.3333, 0.4929], ["Ga", 0.3333, 0.6667, 0.4929], ["Ga", 0.3333, 0.1667, 0.4929], ["Ga", 0.5, 0.5, 0.4929], ["Ga", 0.6667, 0.8333, 0.4929], ["Ga", 0.5, 0.0, 0.4929], ["Ga", 0.6667, 0.3333, 0.4929], ["Ga", 0.8333, 0.6667, 0.4929], ["Ga", 0.8333, 0.1667, 0.4929], ["N", 0.1667, 0.6667, 0.4791], ["N", 0.3333, 1.0, 0.4791], ["N", 0.1667, 0.1667, 0.4791], ["N", 0.3333, 0.5, 0.4791], ["N", 0.5, 0.8333, 0.4791], ["N", 0.5, 0.3333, 0.4791], ["N", 0.6667, 0.6667, 0.4791], ["N", 0.8333, 1.0, 0.4791], ["N", 0.6667, 0.1667, 0.4791], ["N", 0.8333, 0.5, 0.4791], ["N", 0.0, 0.8333, 0.4791], ["N", 1.0, 0.3333, 0.4791], ["Ga", 0.1667, 0.6667, 0.4369], ["Ga", 0.3333, 1.0, 0.4369], ["Ga", 0.1667, 0.1667, 0.4369], ["Ga", 0.3333, 0.5, 0.4369], ["Ga", 0.5, 0.8333, 0.4369], ["Ga", 0.5, 0.3333, 0.4369], ["Ga", 0.6667, 0.6667, 0.4369], ["Ga", 0.8333, 1.0, 0.4369], ["Ga", 0.6667, 0.1667, 0.4369], ["Ga", 0.8333, 0.5, 0.4369], ["Ga", 0.0, 0.8333, 0.4369], ["Ga", 1.0, 0.3333, 0.4369], ["N", 0.0, 0.5, 0.4231], ["N", 0.1667, 0.8333, 0.4231], ["N", 0.0, 0.0, 0.4231], ["N", 0.1667, 0.3333, 0.4231], ["N", 0.3333, 0.6667, 0.4231], ["N", 0.3333, 0.1667, 0.4231], ["N", 0.5, 0.5, 0.4231], ["N", 0.6667, 0.8333, 0.4231], ["N", 0.5, 0.0, 0.4231], ["N", 0.6667, 0.3333, 0.4231], ["N", 0.8333, 0.6667, 0.4231], ["N", 0.8333, 0.1667, 0.4231], ["Ga", 0.0, 0.5, 0.3809], ["Ga", 0.1667, 0.8333, 0.3809], ["Ga", 0.0, 0.0, 0.3809], ["Ga", 0.1667, 0.3333, 0.3809], ["Ga", 0.3333, 0.6667, 0.3809], ["Ga", 0.3333, 0.1667, 0.3809], ["Ga", 0.5, 0.5, 0.3809], ["Ga", 0.6667, 0.8333, 0.3809], ["Ga", 0.5, 0.0, 0.3809], ["Ga", 0.6667, 0.3333, 0.3809], ["Ga", 0.8333, 0.6667, 0.3809], ["Ga", 0.8333, 0.1667, 0.3809], ["N", 0.1667, 0.6667, 0.3671], ["N", 0.3333, 1.0, 0.3671], ["N", 0.1667, 0.1667, 0.3671], ["N", 0.3333, 0.5, 0.3671], ["N", 0.5, 0.8333, 0.3671], ["N", 0.5, 0.3333, 0.3671], ["N", 0.6667, 0.6667, 0.3671], ["N", 0.8333, 1.0, 0.3671], ["N", 0.6667, 0.1667, 0.3671], ["N", 0.8333, 0.5, 0.3671], ["N", 0.0, 0.8333, 0.3671], ["N", 1.0, 0.3333, 0.3671], ["H", 0.3333, 1.0, 0.3451], ["H", 0.1667, 0.1667, 0.3451], ["H", 0.3333, 0.5, 0.3451], ["H", 0.5, 0.8333, 0.3451], ["H", 0.6667, 0.6667, 0.3451], ["H", 0.6667, 0.1667, 0.3451], ["H", 0.8333, 0.5, 0.3451], ["H", 0.0, 0.8333, 0.3451], ["H", 1.0, 0.3333, 0.3451], ["Ga", 0.003, 0.504, 0.0009], ["Ga", 0.1669, 0.8361, 0.0007], ["Ga", 0.0009, 0.002, 0.0012], ["Ga", 0.1611, 0.3313, 0.9994], ["Ga", 0.3318, 0.6634, 0.9991], ["Ga", 0.3363, 0.1663, 0.9989], ["Ga", 0.4988, 0.4961, 0.9985], ["Ga", 0.6626, 0.8312, 0.9984], ["Ga", 0.4951, 0.9965, 0.0003], ["Ga", 0.6722, 0.3377, 0.9999], ["Ga", 0.8354, 0.6691, 0.9998], ["Ga", 0.8317, 0.1642, 0.9993], ["N", 0.1703, 0.6701, 0.014], ["N", 0.3333, 0.0019, 0.0147], ["N", 0.1701, 0.1692, 0.0132], ["N", 0.3315, 0.4956, 0.0133], ["N", 0.497, 0.8297, 0.0139], ["N", 0.5023, 0.3336, 0.0133], ["N", 0.6651, 0.6651, 0.0125], ["N", 0.8302, 0.9965, 0.0138], ["N", 0.6652, 0.1663, 0.0129], ["N", 0.8367, 0.5038, 0.0143], ["N", 0.9992, 0.8349, 0.0146], ["N", 0.9955, 0.3329, 0.0141], ["Ga", 0.1679, 0.6675, 0.0558], ["Ga", 0.3336, 0.0006, 0.056], ["Ga", 0.1679, 0.1675, 0.0555], ["Ga", 0.3333, 0.4993, 0.0553], ["Ga", 0.4996, 0.8325, 0.0556], ["Ga", 0.5002, 0.3335, 0.0554], ["Ga", 0.6664, 0.6666, 0.055], ["Ga", 0.8324, 0.9991, 0.0556], ["Ga", 0.6666, 0.1667, 0.0553], ["Ga", 0.8339, 0.5006, 0.056], ["Ga", 0.9999, 0.8334, 0.0561], ["Ga", 0.9992, 0.333, 0.0558], ["N", 0.0, 0.5, 0.0698], ["N", 0.1667, 0.8333, 0.0698], ["N", 0.0, 0.0, 0.0698], ["N", 0.1667, 0.3333, 0.0698], ["N", 0.3333, 0.6667, 0.0698], ["N", 0.3333, 0.1667, 0.0698], ["N", 0.5, 0.5, 0.0698], ["N", 0.6667, 0.8333, 0.0698], ["N", 0.5, 0.0, 0.0698], ["N", 0.6667, 0.3333, 0.0698], ["N", 0.8333, 0.6667, 0.0698], ["N", 0.8333, 0.1667, 0.0698], ["Ga", 0.0, 0.5, 0.112], ["Ga", 0.1667, 0.8333, 0.112], ["Ga", 0.0, 0.0, 0.112], ["Ga", 0.1667, 0.3333, 0.112], ["Ga", 0.3333, 0.6667, 0.112], ["Ga", 0.3333, 0.1667, 0.112], ["Ga", 0.5, 0.5, 0.112], ["Ga", 0.6667, 0.8333, 0.112], ["Ga", 0.5, 0.0, 0.112], ["Ga", 0.6667, 0.3333, 0.112], ["Ga", 0.8333, 0.6667, 0.112], ["Ga", 0.8333, 0.1667, 0.112], ["N", 0.1667, 0.6667, 0.1258], ["N", 0.3333, 1.0, 0.1258], ["N", 0.1667, 0.1667, 0.1258], ["N", 0.3333, 0.5, 0.1258], ["N", 0.5, 0.8333, 0.1258], ["N", 0.5, 0.3333, 0.1258], ["N", 0.6667, 0.6667, 0.1258], ["N", 0.8333, 1.0, 0.1258], ["N", 0.6667, 0.1667, 0.1258], ["N", 0.8333, 0.5, 0.1258], ["N", 0.0, 0.8333, 0.1258], ["N", 1.0, 0.3333, 0.1258], ["Ga", 0.1667, 0.6667, 0.168], ["Ga", 0.3333, 1.0, 0.168], ["Ga", 0.1667, 0.1667, 0.168], ["Ga", 0.3333, 0.5, 0.168], ["Ga", 0.5, 0.8333, 0.168], ["Ga", 0.5, 0.3333, 0.168], ["Ga", 0.6667, 0.6667, 0.168], ["Ga", 0.8333, 1.0, 0.168], ["Ga", 0.6667, 0.1667, 0.168], ["Ga", 0.8333, 0.5, 0.168], ["Ga", 0.0, 0.8333, 0.168], ["Ga", 1.0, 0.3333, 0.168], ["N", 0.0, 0.5, 0.1818], ["N", 0.1667, 0.8333, 0.1818], ["N", 0.0, 0.0, 0.1818], ["N", 0.1667, 0.3333, 0.1818], ["N", 0.3333, 0.6667, 0.1818], ["N", 0.3333, 0.1667, 0.1818], ["N", 0.5, 0.5, 0.1818], ["N", 0.6667, 0.8333, 0.1818], ["N", 0.5, 0.0, 0.1818], ["N", 0.6667, 0.3333, 0.1818], ["N", 0.8333, 0.6667, 0.1818], ["N", 0.8333, 0.1667, 0.1818], ["Ga", 0.0, 0.5, 0.2239], ["Ga", 0.1667, 0.8333, 0.2239], ["Ga", 0.0, 0.0, 0.2239], ["Ga", 0.1667, 0.3333, 0.2239], ["Ga", 0.3333, 0.6667, 0.2239], ["Ga", 0.3333, 0.1667, 0.2239], ["Ga", 0.5, 0.5, 0.2239], ["Ga", 0.6667, 0.8333, 0.2239], ["Ga", 0.5, 0.0, 0.2239], ["Ga", 0.6667, 0.3333, 0.2239], ["Ga", 0.8333, 0.6667, 0.2239], ["Ga", 0.8333, 0.1667, 0.2239], ["N", 0.1667, 0.6667, 0.2377], ["N", 0.3333, 1.0, 0.2377], ["N", 0.1667, 0.1667, 0.2377], ["N", 0.3333, 0.5, 0.2377], ["N", 0.5, 0.8333, 0.2377], ["N", 0.5, 0.3333, 0.2377], ["N", 0.6667, 0.6667, 0.2377], ["N", 0.8333, 1.0, 0.2377], ["N", 0.6667, 0.1667, 0.2377], ["N", 0.8333, 0.5, 0.2377], ["N", 0.0, 0.8333, 0.2377], ["N", 1.0, 0.3333, 0.2377], ["H", 0.3333, 1.0, 0.2597], ["H", 0.1667, 0.1667, 0.2597], ["H", 0.3333, 0.5, 0.2597], ["H", 0.5, 0.8333, 0.2597], ["H", 0.6667, 0.6667, 0.2597], ["H", 0.6667, 0.1667, 0.2597], ["H", 0.8333, 0.5, 0.2597], ["H", 0.0, 0.8333, 0.2597], ["H", 1.0, 0.3333, 0.2597], ["Sn", 0.9542, 0.1296, 0.9332], ["Sn", 0.3423, 0.5422, 0.82], ["O", 0.1499, 0.662, 0.6946], ["O", 0.3469, 0.3807, 0.8052], ["O", 0.0152, 0.4643, 0.7412], ["O", 0.8484, 0.989, 0.7008], ["O", 0.8769, 0.8784, 0.8056], ["O", 0.9735, 0.1671, 0.8052], ["O", 0.4737, 0.9686, 0.9615], ["O", 0.8152, 0.2741, 0.7974], ["Sn", 0.0495, 0.0391, 0.8349], ["Sn", 0.3412, 0.9882, 0.934], ["O", 0.0012, 0.3245, 0.6938], ["O", 0.0251, 0.5382, 0.9614], ["O", 0.4321, 0.5026, 0.8572], ["O", 0.1433, 0.8265, 0.6442], ["O", 0.6443, 0.9314, 0.8187], ["O", 0.3157, 0.6149, 0.9597], ["O", 0.6416, 0.3122, 0.6449], ["Sn", 0.2574, 0.3474, 0.879], ["O", 0.5439, 0.82, 0.7024], ["Mg", 0.3892, 0.7964, 0.7621], ["O", 0.4283, 0.3699, 0.9025], ["O", 0.7231, 0.7284, 0.8584], ["O", 0.3556, 0.9187, 0.8641], ["O", 0.3244, 0.6254, 0.7375], ["Sn", 0.6565, 0.4827, 0.7616], ["O", 0.4962, 0.3224, 0.689], ["O", 0.3902, 0.7227, 0.8414], ["Sn", 0.49, 0.6132, 0.7209], ["Sn", 0.869, 0.5332, 0.9339], ["O", 0.8248, 0.6303, 0.6442], ["O", 0.1989, 0.1681, 0.8599], ["O", 0.5384, 0.827, 0.9019], ["O", 0.8098, 0.1294, 0.9603], ["O", 0.9329, 0.4071, 0.9148], ["Sn", 0.159, 0.9812, 0.6718], ["O", 0.6942, 0.4378, 0.9065], ["O", 0.3278, 0.4734, 0.6954], ["O", 0.9658, 0.7048, 0.9088], ["Sn", 0.4888, 0.6488, 0.9364], ["O", 0.152, 0.0821, 0.7957], ["O", 0.6587, 0.6308, 0.6961], ["O", 0.0078, 0.5023, 0.6428], ["O", 0.4593, 0.6967, 0.7892], ["Sn", 0.5252, 0.3204, 0.9346], ["O", 0.4965, 0.4858, 0.9579], ["O", 0.667, 0.318, 0.7416], ["Sn", 0.7044, 0.0081, 0.7236], ["O", 0.8274, 0.6186, 0.743], ["O", 0.1781, 0.4302, 0.8503], ["O", 0.4941, 0.4759, 0.6447], ["Sn", 0.9931, 0.3294, 0.7729], ["O", 0.3043, 0.5529, 0.9062], ["O", 0.6452, 0.6712, 0.9106], ["O", 0.6867, 0.6186, 0.7974], ["O", 0.0079, 0.0157, 0.9614], ["Sn", 0.9824, 0.0332, 0.7704], ["Sn", 0.8425, 0.7774, 0.7185], ["Mg", 0.6308, 0.9903, 0.9385], ["O", 0.6979, 0.3785, 0.9606], ["O", 0.6588, 0.7404, 0.7449], ["Mg", 0.1331, 0.8273, 0.881], ["O", 0.58, 0.3137, 0.7924], ["O", 0.1656, 0.3115, 0.6453], ["O", 0.999, 0.918, 0.7418], ["Sn", 0.1278, 0.4672, 0.9342], ["O", 0.6689, 0.1516, 0.6963], ["O", 0.8751, 0.0319, 0.8561], ["Sn", 0.3267, 0.3226, 0.6687], ["O", 0.6215, 0.1408, 0.839], ["O", 0.4679, 0.4493, 0.7487], ["O", 0.5362, 0.9817, 0.7457], ["O", 0.5075, 0.9973, 0.6449], ["O", 0.0964, 0.2871, 0.9076], ["O", 0.842, 0.1482, 0.6452], ["Sn", 0.9837, 0.1506, 0.6707], ["Sn", 0.4627, 0.9353, 0.8292], ["O", 0.1063, 0.3114, 0.9609], ["Sn", 0.3373, 0.7372, 0.8829], ["Sn", 0.299, 0.2696, 0.771], ["Sn", 0.8305, 0.3375, 0.7142], ["O", 0.9911, 0.803, 0.6894], ["O", 0.0159, 0.0065, 0.6459], ["Sn", 0.803, 0.1272, 0.8286], ["O", 0.4031, 0.9582, 0.7907], ["O", 0.9076, 0.9431, 0.9124], ["Sn", 0.512, 0.8277, 0.6607], ["O", 0.8637, 0.686, 0.9603], ["O", 0.0242, 0.8497, 0.8474], ["Sn", 0.7202, 0.3497, 0.8242], ["O", 0.8624, 0.3221, 0.8535], ["O", 0.6277, 0.8198, 0.959], ["O", 0.1323, 0.4931, 0.8006], ["O", 0.17, 0.8759, 0.9626], ["Sn", 0.0125, 0.8639, 0.9362], ["O", 0.1301, 0.649, 0.8678], ["O", 0.3706, 0.1707, 0.9592], ["O", 0.3335, 0.0098, 0.6912], ["Sn", 0.166, 0.5079, 0.709], ["Sn", 0.0438, 0.498, 0.8399], ["Sn", 0.6702, 0.7968, 0.7883], ["Sn", 0.0049, 0.6445, 0.6671], ["Sn", 0.8443, 0.6947, 0.8288], ["O", 0.9092, 0.5511, 0.8183], ["Sn", 0.5184, 0.1382, 0.7631], ["O", 0.1132, 0.2462, 0.7559], ["O", 0.3551, 0.1501, 0.7517], ["O", 0.7782, 0.9781, 0.7652], ["Sn", 0.6015, 0.5287, 0.8795], ["O", 0.5324, 0.1515, 0.9167], ["O", 0.2706, 0.7961, 0.9161], ["Mg", 0.7541, 0.2509, 0.8963], ["O", 0.6967, 0.486, 0.8479], ["O", 0.1611, 0.1571, 0.69], ["O", 0.3412, 0.6767, 0.6448], ["O", 0.6682, 0.8243, 0.643], ["Sn", 0.7404, 0.8803, 0.8871], ["O", 0.7724, 0.0781, 0.9058], ["O", 0.827, 0.4865, 0.6902], ["O", 0.8377, 0.2008, 0.7421], ["Sn", 0.5074, 0.1488, 0.6719], ["O", 0.1832, 0.9846, 0.9108], ["O", 0.3303, 0.1561, 0.6448], ["Sn", 0.6625, 0.4875, 0.6681]]}, "structure_after_r2scan": {"lattice_angstrom": [[9.567, 5.524, 0.0], [-9.567, 5.524, 0.0], [0.0, 0.0, 46.39]], "sites_fractional": [["Ga", 0.0002, 0.4978, 0.6046], ["Ga", 0.1655, 0.8306, 0.6046], ["Ga", 0.0002, 0.9978, 0.6059], ["Ga", 0.1655, 0.3313, 0.6053], ["Ga", 0.3321, 0.6655, 0.6056], ["Ga", 0.3328, 0.1654, 0.6041], ["Ga", 0.4992, 0.4983, 0.6045], ["Ga", 0.6705, 0.8327, 0.6041], ["Ga", 0.5022, 0.9996, 0.6039], ["Ga", 0.6668, 0.3293, 0.6048], ["Ga", 0.8319, 0.6616, 0.6045], ["Ga", 0.8373, 0.1644, 0.6065], ["N", 0.168, 0.6669, 0.5907], ["N", 0.3339, 0.9985, 0.5915], ["N", 0.1666, 0.1646, 0.591], ["N", 0.3326, 0.4985, 0.5917], ["N", 0.5009, 0.8327, 0.591], ["N", 0.5, 0.3312, 0.5909], ["N", 0.6664, 0.6629, 0.591], ["N", 0.8366, 0.9988, 0.5908], ["N", 0.6699, 0.165, 0.5916], ["N", 0.8312, 0.4953, 0.5906], ["N", 0.9979, 0.8306, 0.5914], ["N", 0.0011, 0.3315, 0.5911], ["Ga", 0.167, 0.6667, 0.549], ["Ga", 0.3333, 0.9997, 0.549], ["Ga", 0.1662, 0.1664, 0.5491], ["Ga", 0.3329, 0.4997, 0.5493], ["Ga", 0.4999, 0.833, 0.549], ["Ga", 0.5002, 0.3332, 0.5489], ["Ga", 0.6668, 0.6662, 0.5489], ["Ga", 0.8343, 0.0004, 0.5492], ["Ga", 0.6679, 0.1668, 0.5492], ["Ga", 0.8331, 0.4993, 0.5489], ["Ga", 0.9994, 0.8333, 0.5492], ["Ga", 0.0001, 0.3329, 0.5493], ["N", 0.0, 0.5, 0.535], ["N", 0.1667, 0.8333, 0.535], ["N", 0.0, 0.0, 0.535], ["N", 0.1667, 0.3333, 0.535], ["N", 0.3333, 0.6667, 0.535], ["N", 0.3333, 0.1667, 0.535], ["N", 0.5, 0.5, 0.535], ["N", 0.6667, 0.8333, 0.535], ["N", 0.5, 0.0, 0.535], ["N", 0.6667, 0.3333, 0.535], ["N", 0.8333, 0.6667, 0.535], ["N", 0.8333, 0.1667, 0.535], ["Ga", 0.0, 0.5, 0.4929], ["Ga", 0.1667, 0.8333, 0.4929], ["Ga", 0.0, 0.0, 0.4929], ["Ga", 0.1667, 0.3333, 0.4929], ["Ga", 0.3333, 0.6667, 0.4929], ["Ga", 0.3333, 0.1667, 0.4929], ["Ga", 0.5, 0.5, 0.4929], ["Ga", 0.6667, 0.8333, 0.4929], ["Ga", 0.5, 0.0, 0.4929], ["Ga", 0.6667, 0.3333, 0.4929], ["Ga", 0.8333, 0.6667, 0.4929], ["Ga", 0.8333, 0.1667, 0.4929], ["N", 0.1667, 0.6667, 0.4791], ["N", 0.3333, 1.0, 0.4791], ["N", 0.1667, 0.1667, 0.4791], ["N", 0.3333, 0.5, 0.4791], ["N", 0.5, 0.8333, 0.4791], ["N", 0.5, 0.3333, 0.4791], ["N", 0.6667, 0.6667, 0.4791], ["N", 0.8333, 1.0, 0.4791], ["N", 0.6667, 0.1667, 0.4791], ["N", 0.8333, 0.5, 0.4791], ["N", 0.0, 0.8333, 0.4791], ["N", 1.0, 0.3333, 0.4791], ["Ga", 0.1667, 0.6667, 0.4369], ["Ga", 0.3333, 1.0, 0.4369], ["Ga", 0.1667, 0.1667, 0.4369], ["Ga", 0.3333, 0.5, 0.4369], ["Ga", 0.5, 0.8333, 0.4369], ["Ga", 0.5, 0.3333, 0.4369], ["Ga", 0.6667, 0.6667, 0.4369], ["Ga", 0.8333, 1.0, 0.4369], ["Ga", 0.6667, 0.1667, 0.4369], ["Ga", 0.8333, 0.5, 0.4369], ["Ga", 0.0, 0.8333, 0.4369], ["Ga", 1.0, 0.3333, 0.4369], ["N", 0.0, 0.5, 0.4231], ["N", 0.1667, 0.8333, 0.4231], ["N", 0.0, 0.0, 0.4231], ["N", 0.1667, 0.3333, 0.4231], ["N", 0.3333, 0.6667, 0.4231], ["N", 0.3333, 0.1667, 0.4231], ["N", 0.5, 0.5, 0.4231], ["N", 0.6667, 0.8333, 0.4231], ["N", 0.5, 0.0, 0.4231], ["N", 0.6667, 0.3333, 0.4231], ["N", 0.8333, 0.6667, 0.4231], ["N", 0.8333, 0.1667, 0.4231], ["Ga", 0.0, 0.5, 0.3809], ["Ga", 0.1667, 0.8333, 0.3809], ["Ga", 0.0, 0.0, 0.3809], ["Ga", 0.1667, 0.3333, 0.3809], ["Ga", 0.3333, 0.6667, 0.3809], ["Ga", 0.3333, 0.1667, 0.3809], ["Ga", 0.5, 0.5, 0.3809], ["Ga", 0.6667, 0.8333, 0.3809], ["Ga", 0.5, 0.0, 0.3809], ["Ga", 0.6667, 0.3333, 0.3809], ["Ga", 0.8333, 0.6667, 0.3809], ["Ga", 0.8333, 0.1667, 0.3809], ["N", 0.1667, 0.6667, 0.3671], ["N", 0.3333, 1.0, 0.3671], ["N", 0.1667, 0.1667, 0.3671], ["N", 0.3333, 0.5, 0.3671], ["N", 0.5, 0.8333, 0.3671], ["N", 0.5, 0.3333, 0.3671], ["N", 0.6667, 0.6667, 0.3671], ["N", 0.8333, 1.0, 0.3671], ["N", 0.6667, 0.1667, 0.3671], ["N", 0.8333, 0.5, 0.3671], ["N", 0.0, 0.8333, 0.3671], ["N", 1.0, 0.3333, 0.3671], ["H", 0.3333, 1.0, 0.3451], ["H", 0.1667, 0.1667, 0.3451], ["H", 0.3333, 0.5, 0.3451], ["H", 0.5, 0.8333, 0.3451], ["H", 0.6667, 0.6667, 0.3451], ["H", 0.6667, 0.1667, 0.3451], ["H", 0.8333, 0.5, 0.3451], ["H", 0.0, 0.8333, 0.3451], ["H", 1.0, 0.3333, 0.3451], ["Ga", 0.003, 0.5067, 0.0013], ["Ga", 0.167, 0.839, 0.0009], ["Ga", 0.0009, 0.0047, 0.0014], ["Ga", 0.1611, 0.3336, 0.9995], ["Ga", 0.3314, 0.6657, 0.9996], ["Ga", 0.3366, 0.1691, 0.9993], ["Ga", 0.4988, 0.4986, 0.999], ["Ga", 0.6626, 0.8339, 0.9988], ["Ga", 0.4952, 0.9989, 0.0005], ["Ga", 0.6726, 0.3404, 0.0002], ["Ga", 0.8355, 0.6721, 0.0002], ["Ga", 0.8314, 0.1666, 0.9997], ["N", 0.1704, 0.6728, 0.014], ["N", 0.3336, 0.0043, 0.0147], ["N", 0.1703, 0.1719, 0.0132], ["N", 0.3314, 0.4978, 0.0132], ["N", 0.4969, 0.832, 0.0139], ["N", 0.5027, 0.3361, 0.0134], ["N", 0.6651, 0.6676, 0.0126], ["N", 0.8303, 0.999, 0.0137], ["N", 0.6652, 0.1687, 0.013], ["N", 0.8369, 0.5065, 0.0143], ["N", 0.9997, 0.8377, 0.0146], ["N", 0.9959, 0.3353, 0.0141], ["Ga", 0.1679, 0.6679, 0.0561], ["Ga", 0.3336, 0.0008, 0.0562], ["Ga", 0.1679, 0.1678, 0.0557], ["Ga", 0.3331, 0.4995, 0.0555], ["Ga", 0.4995, 0.8329, 0.0558], ["Ga", 0.5002, 0.3337, 0.0556], ["Ga", 0.6664, 0.6669, 0.0553], ["Ga", 0.8323, 0.9994, 0.0558], ["Ga", 0.6665, 0.1669, 0.0555], ["Ga", 0.8339, 0.501, 0.0562], ["Ga", 0.9999, 0.8337, 0.0563], ["Ga", 0.9993, 0.3333, 0.056], ["N", 0.0, 0.5, 0.0698], ["N", 0.1667, 0.8333, 0.0698], ["N", 0.0, 0.0, 0.0698], ["N", 0.1667, 0.3333, 0.0698], ["N", 0.3333, 0.6667, 0.0698], ["N", 0.3333, 0.1667, 0.0698], ["N", 0.5, 0.5, 0.0698], ["N", 0.6667, 0.8333, 0.0698], ["N", 0.5, 0.0, 0.0698], ["N", 0.6667, 0.3333, 0.0698], ["N", 0.8333, 0.6667, 0.0698], ["N", 0.8333, 0.1667, 0.0698], ["Ga", 0.0, 0.5, 0.112], ["Ga", 0.1667, 0.8333, 0.112], ["Ga", 0.0, 0.0, 0.112], ["Ga", 0.1667, 0.3333, 0.112], ["Ga", 0.3333, 0.6667, 0.112], ["Ga", 0.3333, 0.1667, 0.112], ["Ga", 0.5, 0.5, 0.112], ["Ga", 0.6667, 0.8333, 0.112], ["Ga", 0.5, 0.0, 0.112], ["Ga", 0.6667, 0.3333, 0.112], ["Ga", 0.8333, 0.6667, 0.112], ["Ga", 0.8333, 0.1667, 0.112], ["N", 0.1667, 0.6667, 0.1258], ["N", 0.3333, 1.0, 0.1258], ["N", 0.1667, 0.1667, 0.1258], ["N", 0.3333, 0.5, 0.1258], ["N", 0.5, 0.8333, 0.1258], ["N", 0.5, 0.3333, 0.1258], ["N", 0.6667, 0.6667, 0.1258], ["N", 0.8333, 1.0, 0.1258], ["N", 0.6667, 0.1667, 0.1258], ["N", 0.8333, 0.5, 0.1258], ["N", 0.0, 0.8333, 0.1258], ["N", 1.0, 0.3333, 0.1258], ["Ga", 0.1667, 0.6667, 0.168], ["Ga", 0.3333, 1.0, 0.168], ["Ga", 0.1667, 0.1667, 0.168], ["Ga", 0.3333, 0.5, 0.168], ["Ga", 0.5, 0.8333, 0.168], ["Ga", 0.5, 0.3333, 0.168], ["Ga", 0.6667, 0.6667, 0.168], ["Ga", 0.8333, 1.0, 0.168], ["Ga", 0.6667, 0.1667, 0.168], ["Ga", 0.8333, 0.5, 0.168], ["Ga", 0.0, 0.8333, 0.168], ["Ga", 1.0, 0.3333, 0.168], ["N", 0.0, 0.5, 0.1818], ["N", 0.1667, 0.8333, 0.1818], ["N", 0.0, 0.0, 0.1818], ["N", 0.1667, 0.3333, 0.1818], ["N", 0.3333, 0.6667, 0.1818], ["N", 0.3333, 0.1667, 0.1818], ["N", 0.5, 0.5, 0.1818], ["N", 0.6667, 0.8333, 0.1818], ["N", 0.5, 0.0, 0.1818], ["N", 0.6667, 0.3333, 0.1818], ["N", 0.8333, 0.6667, 0.1818], ["N", 0.8333, 0.1667, 0.1818], ["Ga", 0.0, 0.5, 0.2239], ["Ga", 0.1667, 0.8333, 0.2239], ["Ga", 0.0, 0.0, 0.2239], ["Ga", 0.1667, 0.3333, 0.2239], ["Ga", 0.3333, 0.6667, 0.2239], ["Ga", 0.3333, 0.1667, 0.2239], ["Ga", 0.5, 0.5, 0.2239], ["Ga", 0.6667, 0.8333, 0.2239], ["Ga", 0.5, 0.0, 0.2239], ["Ga", 0.6667, 0.3333, 0.2239], ["Ga", 0.8333, 0.6667, 0.2239], ["Ga", 0.8333, 0.1667, 0.2239], ["N", 0.1667, 0.6667, 0.2377], ["N", 0.3333, 1.0, 0.2377], ["N", 0.1667, 0.1667, 0.2377], ["N", 0.3333, 0.5, 0.2377], ["N", 0.5, 0.8333, 0.2377], ["N", 0.5, 0.3333, 0.2377], ["N", 0.6667, 0.6667, 0.2377], ["N", 0.8333, 1.0, 0.2377], ["N", 0.6667, 0.1667, 0.2377], ["N", 0.8333, 0.5, 0.2377], ["N", 0.0, 0.8333, 0.2377], ["N", 1.0, 0.3333, 0.2377], ["H", 0.3333, 1.0, 0.2597], ["H", 0.1667, 0.1667, 0.2597], ["H", 0.3333, 0.5, 0.2597], ["H", 0.5, 0.8333, 0.2597], ["H", 0.6667, 0.6667, 0.2597], ["H", 0.6667, 0.1667, 0.2597], ["H", 0.8333, 0.5, 0.2597], ["H", 0.0, 0.8333, 0.2597], ["H", 1.0, 0.3333, 0.2597], ["Sn", 0.9562, 0.1369, 0.9336], ["Sn", 0.3456, 0.5517, 0.8204], ["O", 0.1512, 0.6668, 0.6948], ["O", 0.3474, 0.3897, 0.8054], ["O", 0.0197, 0.4723, 0.7417], ["O", 0.8524, 0.999, 0.701], ["O", 0.8802, 0.8866, 0.8059], ["O", 0.9751, 0.1765, 0.8051], ["O", 0.4757, 0.9763, 0.9613], ["O", 0.8158, 0.2822, 0.7976], ["Sn", 0.0519, 0.0471, 0.8354], ["Sn", 0.3422, 0.9966, 0.9345], ["O", 0.0048, 0.3313, 0.6943], ["O", 0.0246, 0.5434, 0.9617], ["O", 0.4349, 0.5104, 0.8572], ["O", 0.1453, 0.8312, 0.6444], ["O", 0.6496, 0.9428, 0.819], ["O", 0.3149, 0.6199, 0.9599], ["O", 0.6431, 0.3157, 0.6452], ["Sn", 0.2589, 0.3572, 0.8795], ["O", 0.5484, 0.8247, 0.7026], ["Mg", 0.3919, 0.8047, 0.7622], ["O", 0.4281, 0.3761, 0.9026], ["O", 0.7256, 0.7371, 0.8589], ["O", 0.3576, 0.9279, 0.8641], ["O", 0.3291, 0.6329, 0.7378], ["Sn", 0.6599, 0.4906, 0.7626], ["O", 0.4981, 0.3266, 0.6895], ["O", 0.3942, 0.7325, 0.8417], ["Sn", 0.4938, 0.6193, 0.7211], ["Sn", 0.8689, 0.5404, 0.9346], ["O", 0.8259, 0.634, 0.6444], ["O", 0.2016, 0.1789, 0.8599], ["O", 0.5411, 0.8383, 0.9013], ["O", 0.811, 0.1349, 0.9604], ["O", 0.9323, 0.4145, 0.9149], ["Sn", 0.1611, 0.9864, 0.6718], ["O", 0.6945, 0.4487, 0.9072], ["O", 0.3313, 0.478, 0.6959], ["O", 0.967, 0.7114, 0.909], ["Sn", 0.4878, 0.653, 0.9371], ["O", 0.1543, 0.0888, 0.7964], ["O", 0.6622, 0.6331, 0.6971], ["O", 0.0078, 0.5065, 0.643], ["O", 0.4631, 0.706, 0.7896], ["Sn", 0.5249, 0.3288, 0.9352], ["O", 0.4963, 0.4902, 0.9581], ["O", 0.6724, 0.3269, 0.7426], ["Sn", 0.7082, 0.0172, 0.7234], ["O", 0.8339, 0.6246, 0.7448], ["O", 0.1807, 0.439, 0.8505], ["O", 0.4962, 0.4798, 0.6449], ["Sn", 0.9958, 0.337, 0.7734], ["O", 0.3048, 0.5601, 0.9063], ["O", 0.6422, 0.6784, 0.9106], ["O", 0.6896, 0.6275, 0.7984], ["O", 0.008, 0.0216, 0.9615], ["Sn", 0.9855, 0.041, 0.7708], ["Sn", 0.846, 0.7793, 0.7194], ["Mg", 0.6323, 0.9942, 0.939], ["O", 0.6979, 0.385, 0.9608], ["O", 0.6622, 0.7422, 0.7458], ["Mg", 0.1356, 0.8357, 0.8815], ["O", 0.5843, 0.3236, 0.7936], ["O", 0.1685, 0.316, 0.6454], ["O", 0.0009, 0.9237, 0.7424], ["Sn", 0.1273, 0.4745, 0.9345], ["O", 0.6718, 0.1598, 0.697], ["O", 0.8779, 0.0409, 0.8562], ["Sn", 0.3291, 0.3272, 0.6688], ["O", 0.6263, 0.1507, 0.8403], ["O", 0.4711, 0.4555, 0.7492], ["O", 0.5398, 0.9896, 0.7457], ["O", 0.5089, 0.0009, 0.6453], ["O", 0.0945, 0.2942, 0.9072], ["O", 0.8455, 0.1547, 0.6453], ["Sn", 0.9869, 0.1564, 0.6705], ["Sn", 0.4688, 0.9461, 0.83], ["O", 0.1081, 0.3182, 0.9606], ["Sn", 0.3404, 0.7469, 0.8831], ["Sn", 0.3029, 0.2768, 0.7716], ["Sn", 0.8355, 0.3453, 0.7146], ["O", 0.9939, 0.8079, 0.6901], ["O", 0.0178, 0.0104, 0.6461], ["Sn", 0.8075, 0.1382, 0.8292], ["O", 0.4116, 0.9695, 0.7914], ["O", 0.9093, 0.95, 0.9123], ["Sn", 0.5136, 0.8308, 0.6607], ["O", 0.864, 0.6925, 0.9604], ["O", 0.0261, 0.8581, 0.8481], ["Sn", 0.7246, 0.359, 0.8252], ["O", 0.8686, 0.3327, 0.8534], ["O", 0.6275, 0.8238, 0.9591], ["O", 0.1342, 0.5026, 0.8008], ["O", 0.1706, 0.8818, 0.9627], ["Sn", 0.0133, 0.8702, 0.9366], ["O", 0.1338, 0.6586, 0.8681], ["O", 0.3703, 0.1769, 0.9593], ["O", 0.3347, 0.0138, 0.6916], ["Sn", 0.1702, 0.5145, 0.7093], ["Sn", 0.0479, 0.5085, 0.8402], ["Sn", 0.6737, 0.8053, 0.7887], ["Sn", 0.0069, 0.6498, 0.6671], ["Sn", 0.8465, 0.7037, 0.8295], ["O", 0.9122, 0.5617, 0.8189], ["Sn", 0.526, 0.1477, 0.7639], ["O", 0.1175, 0.2539, 0.7564], ["O", 0.3597, 0.1559, 0.7531], ["O", 0.7806, 0.9836, 0.7649], ["Sn", 0.6022, 0.5362, 0.8799], ["O", 0.5332, 0.1621, 0.9165], ["O", 0.2723, 0.8049, 0.9162], ["Mg", 0.7499, 0.2554, 0.898], ["O", 0.6989, 0.4933, 0.8489], ["O", 0.1637, 0.1624, 0.6904], ["O", 0.3437, 0.6782, 0.6451], ["O", 0.6694, 0.8277, 0.6432], ["Sn", 0.7421, 0.8891, 0.8874], ["O", 0.7736, 0.0852, 0.9061], ["O", 0.8296, 0.4928, 0.6908], ["O", 0.8409, 0.2082, 0.7428], ["Sn", 0.5082, 0.1528, 0.6721], ["O", 0.184, 0.992, 0.9112], ["O", 0.332, 0.1596, 0.645], ["Sn", 0.6643, 0.4909, 0.6681]]}, "definitions": "The barrier for holes is the channel's valence edge less the insulator's, and that for electrons is the insulator's conduction edge less the channel's. By our own rule, the glass's valence edge passes over one filled level for every 20 anions, which in oxides usually puts it 0.2 to 0.7 eV under the highest, and with nitrogen can put it further. Its conduction edge passes over up to as many empty levels that are spread over fewer than ten atoms.", "run_times": ["r²SCAN and HSE06 on the channel's crystal (4 atoms): 11 s on 16 vCPUs (Intel Xeon).", "melt, quench and vibrations of the glass with PET-MAD, 6 runs (113 atoms): 1,860 to 3,031 s each on 4 vCPUs (AMD EPYC).", "r²SCAN relaxation of the glass in the DFT code, 5 runs (113 atoms): 324 to 1,145 s each on 16 vCPUs (Intel Xeon).", "levels of the glass in the DFT code, once with HSE06 and twice with dielectric-dependent PBE0, 5 runs (113 atoms): 511 to 1,048 s each on 16 vCPUs (Intel Xeon).", "r²SCAN relaxation of the glass in the DFT code, with no result: 767 s on 16 vCPUs (Intel Xeon).", "melt and quench of the insulator on the channel with PET-MAD, 10 runs (293 atoms): 598 to 2,781 s each on 16 vCPUs (AMD EPYC, Intel Xeon).", "r²SCAN relaxation of the stack in the DFT code, 10 runs (383 atoms): 411 to 1,651 s each on 16 vCPUs (Intel Xeon)."]}